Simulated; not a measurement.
{"formula": "CsPmMo2O8", "space_group": "P-3m1", "property": "relaxed structure and formation energy", "method": {"name": "r²SCAN", "program": "our DFT code", "known_error": "On compounds of trivalent lanthanides with 4f in the core in our tests, it missed measured volumes by 1.5% and five formation enthalpies by 0.1 eV per atom on average. Its competing phases and elements may have used any of our builds. Put on one zero, their energies agreed within 0.13 meV per atom in nine of ten, but about one magnetic run in fifty ended in another state."}, "notes": ["A learned potential took the relaxation's first steps, and DFT finished it. No distortion of lower symmetry was looked for, except any that an order of spins or orbitals brings, so the crystal may be unstable against one.", "The hull is built from a list of measured and predicted phases of these elements, in the same method. Most of those were relaxed by a learned potential and then loosely by DFT, which in a few left the potential's cell as it was.", "The density takes Pm's mass number as 145.", "A label such as O1 counts that element's sites, in the structure's order.", "The formation energy is relative to bcc Cs, double hcp Pm, bcc Mo and O₂ molecules.", "Pm is calculated as trivalent, with its 4f electrons held in the core, so their moment and levels are left out. Its PAW file is pslibrary's, regenerated with an added f projector that was set by agreement with VASP.", "Holding 4f in the core leaves false steps in formation energy from one lanthanide to the next. In our tests against measurement, and relative to La₂O₃, the sesquioxides in plain r²SCAN are bound too weakly by 0.4 eV for each Pr, 0.25 for Nd and 0.1 for Sm, and too strongly by up to 0.1 for Tb to Er and 0.2 for Tm. Gd's and Lu's, with 4f in the valence, are 0.15 and 0.2 too weak on that scale. The steps are smaller in alloys. The energy above the hull mostly cancels these steps. A frozen 4f shell overstates the lanthanides' contraction. In our r²SCAN tests against measured cells, insulators' volumes were typically 2% too large with Pr or Nd and 1 to 2% too small with Dy to Tm, against 0.5% too large with Y, La or Lu.", "Promethium has no stable isotope, so this crystal is radioactive.", "The gap in r²SCAN is usually too narrow, but the 4f levels that are left out, above all Pr's and Tb's, can really lie inside a wide gap, and make the real one narrower still."], "structure": {"cell": {"a": 6.093, "c": 8.275}, "sites": [["Cs", "1a", 0, 0, 0], ["Pm", "1b", 0, 0, 0.5], ["Mo", "2d", "1/3", "2/3", 0.2563], ["O", "2d", "1/3", "2/3", 0.0483], ["O", "6i", 0.1736, 0.8264, 0.3258]], "relaxed_in": "r²SCAN", "before_relaxation": {"source": "a guess, made by putting other elements into another crystal's structure, and relaxing or resizing it with learned potentials", "space_group": "P-3m1", "cell": {"a": 6.128, "c": 8.431}, "sites": [["Cs", "1a", 0, 0, 0], ["Pm", "1b", 0, 0, 0.5], ["Mo", "2d", "1/3", "2/3", 0.2632], ["O", "2d", "1/3", "2/3", 0.0592], ["O", "6i", 0.1737, 0.8263, 0.3307]]}}, "values": {"formation_energy_eV_per_atom": -2.588, "energy_above_hull_meV_per_atom": 42, "band_gap_eV": 4.5, "gap_is_direct": false, "least_direct_gap_eV": 4.55, "density_g_per_cm3": 3.73, "volume_Å3_per_atom": 22.17, "magnetic_order_without_4f_moments": "none", "dimensions_of_bonding": 3, "is_polar": false, "nearest_neighbours_Å": {"Mo–O": 1.72, "Pm–O": 2.33, "Cs–O": 3.26}, "neighbours": {"Cs": "12 O (6 at 3.26 and 6 at 3.54 Å)", "Pm": "6 O at 2.33 Å [PmO₆ octahedron, angles 86 to 94°]", "Mo": "4 O (1 at 1.72 and 3 at 1.78 Å) [MoO₄ tetrahedron]", "O1": "1 Mo at 1.72 Å and 3 Cs at 3.54 Å", "O2": "1 Mo at 1.78 Å, 1 Pm at 2.33 Å and 1 Cs at 3.26 Å"}, "lowest_mixture_of_other_formulas": [{"formula": "Pm2Mo3O12", "space_group": "C2/c", "share_of_atoms": 0.708, "formation_energy_eV_per_atom": -2.716, "structure_is_by_analogy": true}, {"formula": "Cs2MoO4", "space_group": "Pnma", "share_of_atoms": 0.292, "formation_energy_eV_per_atom": -2.291, "structure_is_from": "the Materials Project"}], "energy_above_that_mixture_meV_per_atom": 4}, "notes_on_the_results": {"notes": ["Through its 6 O, Pm shares corners with 6 Mo. Through its 4 O, Mo shares corners with 3 Pm. That count leaves out Cs.", "The crystal lies 42 meV per atom above another structure of this formula, one built by analogy with a form of CsSmMo₂O₈, in space group P2/c. That structure has a formation energy of −2.630 eV per atom and 16.8 Å³ per atom, and is listed with 24 atoms in its primitive cell. On its own mesh of k-points, that structure's gap is 4.0 eV in r²SCAN.", "The relaxed crystal is itself among the listed phases, one built by analogy with a form of CsYMo₂O₈.", "No moments survive from a start with parallel spins.", "The band gap is indirect, from M to Γ. The least direct gap lies at Γ."]}, "run_times": {"relaxation_and_ground_state": ["The learned potential PET-OMat, first guess at the structure, which DFT may not use (12 atoms): 9 s on 4 vCPUs (Intel Xeon).", "Our DFT code, r²SCAN single point, 2 runs (12 atoms): 12 s (36 k-points, spin-polarised) and 12 s (144 k-points) on 4 vCPUs (Intel Xeon).", "Our DFT code, r²SCAN relaxation (12 atoms, 36 k-points, 6 steps): 15 s on 4 vCPUs (Intel Xeon).", "Our DFT code, r²SCAN single point with band energies, 2 runs (12 atoms, 36 k-points): 9 s (bands at 10 k-points) and 13 s (bands at 46 k-points) on 4 vCPUs (Intel Xeon).", "Together these used 4.7 vCPU-minutes."]}}